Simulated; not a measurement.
{"formula": "GdTi0.5Cr0.5O3", "space_group": "Pnma", "property": "random alloy", "of": {"alloy": "GdTi1-xCrxO3", "x": 0.5}, "method": {"name": "r²SCAN+U (U = 1 eV on Cr and 1.4 eV on Ti) on a special quasirandom cell of 80 atoms, at 0 K and without the entropy of mixing; the gap is HSE06's without spin–orbit coupling, from that cell's highest filled level to its lowest empty one", "program": "The DFT code, and icet 4.0 for the arrangement", "known_error": "In our tests on 44 magnetic insulators of 3d metals, HSE06 missed the measured gap, mostly an edge of absorption, by 0.7 eV on average, and was usually too wide."}, "notes": ["The gap is that of one small arrangement, whose outermost levels may lie on a few atoms, so it can differ in a larger cell.", "r²SCAN+U can choose the wrong magnetic order for an end member, or give one to a crystal that really has none.", "The distances are means over each shared site's 6 nearest atoms.", "The formation energy is relative to ferromagnetic hcp Gd, Cr's fitted energy, Ti's fitted energy and O₂'s fitted energy."], "caution": "Some of these results are doubtful; see the notes after them.", "values": {"band_gap_eV": 1.92, "mixing_energy_meV_per_atom": 5.3, "interaction_parameter_eV_per_shared_site": 0.106, "formation_energy_eV_per_atom": -3.353, "net_spin_moment_μB_per_atom": 1.0, "mean_sizes_of_spin_moments_in_atomic_spheres_μB": {"Gd": 6.84, "Cr": 2.43, "Ti": 0.65}, "density_g_per_cm3": 7.34, "volume_Å3_per_atom": 11.55, "volume_above_vegards_law_percent": 0.2, "mean_nearest_neighbour_distances_Å": {"Ti–O": 2.04, "Cr–O": 2.0}}, "structure": {"cell": {"a": 5.668, "b": 7.63, "c": 5.341}, "sites": [["Gd", "4c", 0.0684, 0.25, 0.4801], [{"Ti": 0.5, "Cr": 0.5}, "4a", 0, 0, 0], ["O", "4c", 0.4661, 0.25, 0.6072], ["O", "8d", 0.1962, 0.5532, 0.6946]], "relaxed_in": "r²SCAN+U", "starting_structure": "one between the relaxed GdTiO3 and GdCrO3, both begun in the structure of GdTiO3, which is a calculated one from the Materials Project"}, "ground_state": {"method": "r²SCAN+U", "program": "dft", "energy_above_hull_meV_per_atom": 19}, "notes_on_the_results": {"notes": ["Among measured and predicted phases the hull is of Gd2TiO5 (Pnma), GdCrTiO5 (Pbam), GdCrO3 (Pnma) and Cr, and lies 14 meV per atom below the end members in this structure, from which the mixing energy is taken.", "The cell's spins were started in the ferrimagnetic order that was found for GdTiO3, with its ions' orbitals filled as in the end members. Another cell, which was started in GdCrO3's order, gave a mixing energy of 7.4 meV per atom, at x = 0.5. No other start was tried, so a lower state may exist, and a real alloy's spins may be disordered. The mixing energy is taken from each end member's own lowest state, which for GdCrO3 is antiferromagnetic.", "Of its spins, 8 of the 8 on Cr and 8 of the 8 on Ti ended against the net moment, and none had turned over.", "The structure is the supercell's average, in GdTiO3's symmetry, and the atoms lie up to 0.06 Å from its sites. A learned potential took the relaxation's first steps, and DFT finished it.", "The lowest calculated mixture of competing phases rests on the fitted energy of Cr, with which that metal's compounds are usually off by 0.1 eV for each of its atoms, and seldom by over 0.3. Alloys and other metal-rich compounds of Cr are left out in r²SCAN+U, and one of them might lower the mixture."]}, "run_times": {"this_property": ["r²SCAN+U single point, 27 runs (20 atoms, spin-polarised): from 12 s (24 k-points, light settings) to 42 s (180 k-points) on 4 vCPUs, summing to 11 min.", "r²SCAN+U single point, 18 runs (spin-polarised): from 9 s to 32 s (both of those: 20 atoms, 36 k-points, light settings) on 16 vCPUs, summing to 5.0 min.", "r²SCAN+U search for the lowest filling of the orbitals, 2 runs (20 atoms, 18 k-points, spin-polarised, light settings): 18 s to 3.8 min each on 4 vCPUs.", "r²SCAN+U relaxation, 2 runs (20 atoms, spin-polarised): 14 s (36 k-points, 6 steps) and 60 s (90 k-points, 8 steps) on 16 vCPUs.", "r²SCAN+U single point with band energies, 3 runs (20 atoms, 180 k-points, spin-polarised): from 13 s (bands at 10 k-points) to 26 s (bands at 73 k-points) on 16 vCPUs (AMD EPYC), summing to 56 s.", "The learned potential PET-OMat, first guess at the structure, which DFT may not use (20 atoms): 10 s on 4 vCPUs (AMD EPYC).", "r²SCAN+U single point, 22 runs (20 atoms, spin-polarised): from 18 s to 29 s (both of those: 36 k-points, light settings) on 4 vCPUs (AMD EPYC), summing to 8.5 min.", "r²SCAN+U single point, 22 runs (spin-polarised): from 7 s (20 atoms, 36 k-points, light settings) to 7.2 min (80 atoms, 48 k-points) on 16 vCPUs (AMD EPYC), summing to 18 min.", "r²SCAN+U relaxation, 5 runs (spin-polarised): from 15 s (20 atoms, 36 k-points, 5 steps) to 11 min (80 atoms, 3×3×3 k-mesh, 6 steps) on 16 vCPUs (AMD EPYC), summing to 19 min.", "r²SCAN+U single point with band energies, 6 runs (spin-polarised): from 38 s (20 atoms, 200 k-points, bands at 15 k-points) to 12 min (80 atoms, 48 k-points, bands at 60 k-points) on 16 vCPUs (AMD EPYC), summing to 36 min.", "The learned potential PET-OMat, relaxations of the shaken end members, with the choice of their supercell, 2 runs (80 atoms): 35 s each on 4 vCPUs (AMD EPYC).", "icet and the learned potential PET-OMat, search for a special quasirandom structure, and its relaxation to start DFT from, 2 runs (80 atoms): 37 to 39 s each on 4 vCPUs (AMD EPYC).", "HSE06 single point with band energies (80 atoms, 8 k-points, bands at 3 k-points, spin-polarised): 8.0 min on 32 vCPUs (AMD EPYC).", "Together these used 27 vCPU-hours.", "Its runs, timed or not, include those on its pure end members."]}}